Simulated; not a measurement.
{"formula": "CuAl2", "space_group": "I4/mcm", "property": "dilute substitutional solute", "of": {"solute": "Y"}, "method": {"name": "r²SCAN supercell, relaxed in a fixed cell and corrected for its strain", "program": "dft", "known_error": "In pure non-magnetic metals, plain r²SCAN missed 22 measured heats of solution by 0.13 eV on average and up to 0.5, 32 changes of volume by 0.6 Å³ and up to 3.8, with transition metals' the worst, and 18 bindings with a vacancy by 0.07 eV and up to 0.2, and all three heats at saturation were 0.3 to 0.7 eV too high; no compound was checked."}, "notes": ["One atom of Y took the place of one of Al or Cu in a supercell of 48 atoms that repeats every 9.6 Å, and the atoms were relaxed in the fixed cell. Each of two unlike sites was calculated.", "The remaining notes are on the crystal's structure and ground state.", "A real form can lie above another if it is made at high pressure or temperature. DFT can also misrank two forms, as r²SCAN puts rutile above anatase, and hcp Co above bcc."], "caution": "Some of these results are doubtful; see the notes after them.", "structure": {"cell": {"a": 5.997, "c": 4.805}, "sites": [["Cu", "4a", 0, 0, 0.25], ["Al", "8h", 0.1594, 0.6594, 0]], "relaxed_in": "r²SCAN", "starting_structure": "a measured one from the Crystallography Open Database"}, "values": {"replaces": "Al", "heat_of_solution_from_its_element_eV": -0.79, "chemical_potential_of_the_replaced_atom_for_that_heat_from_its_element_eV": 0.0, "heat_of_solution_at_saturation_eV": 1.7, "change_of_volume_Å3_per_solute_atom": 15.3, "strongest_binding_with_a_neighbouring_vacancy_eV": 1.41, "that_vacancy_is_of": "Al"}, "ground_state": {"method": "r²SCAN", "program": "dft", "energy_above_hull_meV_per_atom": 52, "magnetic_order": "none"}, "notes_on_the_results": {"notes": ["Its heat of solution on Al is −0.79 eV, counted from hcp Y (space group P6_3/mmc, ferromagnetic in r²SCAN, unlike the real metal; the moments lower that metal by about 40 meV per Y atom), so dissolving it gives off heat. That is for the growth of the host that favours the solute most, with a chemical potential, counted from the element at 0 K, of 0.00 eV for Al, in equilibrium with elemental Al. The heat would be 1.56 eV on Cu, in the growth that favours each. At saturation the heat on Al is 1.70 eV, with chemical potentials, counted from the elements at 0 K, of −2.50 eV for Y and 0.00 eV for Al, in equilibrium with elemental Al, solid Cu₂Al₃ from the Materials Project and solid YCu₄Al₈ from the Materials Project. The higher the heat at saturation, the less dissolves.", "With the Y on Al, relaxing moves the nearest atoms: 4 Cu by 0.06 Å outwards; 3 Al by between 0.13 Å inwards and 0.88 Å outwards. The Y ends 0.71 Å off the site, and as nearest neighbours has 9 Al at 2.88 to 3.16 Å and 4 Cu at 2.89 Å. By the cell's stress and the host's bulk modulus, each atom of Y would swell the crystal by 15.3 Å³, or 107% of a mean atom's volume. For the fixed cell's strain, 0.08 eV has been taken off its energy there. For a large misfit, larger cells changed the heats by up to 0.2 eV in our three tests, and may change them by more. One Al lies 5.8 Å away, about as far as the supercell reaches, yet its bond to one Al, which is 5.8 Å from the defect, goes from 2.70 to 2.87 Å. So the distortion may be that of the defect and its copies together, and a lone one's may differ. This state has no moments, and no run started with one on the solute.", "Its binding energy with a vacancy of Al at 2.70 Å is 1.41 eV, so they attract. There the Y, which is on Al, moves 1.35 Å towards the empty site, which is 50% of the way. With other neighbours it is 0.00 eV for Al at 2.85 Å, −0.04 eV for Cu at 2.56 Å, −0.18 eV for Al at 3.19 Å and −0.21 eV for Al at 3.07 Å, and no more for the rest. Each is counted from the solute and the vacancy in cells of their own, with every cell corrected for its strain. A lone vacancy takes 0.64 eV on Cu and 1.35 eV on Al, in the growth for which the heat of solution is given. The vacancies' order may differ at other chemical potentials. No other form of a vacancy was sought, such as one in which another element's atom has moved in or two neighbours have bonded, and that can be much cheaper. A vacancy of Al is rare on its own, as it takes over 0.3 eV more than the cheapest. But at its best place beside the Y it's cheaper than any lone vacancy, and no other there is over 0.3 eV cheaper still, so its binding counts.", "A vacancy of Al at 2.70 Å gains 1.41 eV beside the Y, and alone takes only 1.35 eV in the growth for which the heat of solution is given. So by these energies the Y would make its own vacancy, and dissolve more cheaply than the heat of solution says, which is for the lone atom.", "With the Y on Cu, a check fails. Of the 12 atoms over 5.4 Å away, it moves 1 by more than the 0.5 Å that is allowed. The largest such move is Al's 0.64 Å, so the supercell may be too small for it, or the crystal unstable. That bears only on a much dearer site's figure.", "No site between the atoms was calculated. Each cell without a vacancy was relaxed again after the Y had been pushed 0.3 Å off its place, so that no symmetry could hold it. That lowered the cell's energy by 1.37 eV for the lone Y on Cu, and the results above are for that form. The cells with a vacancy kept their starting symmetry. A lower form may still have been missed. Zero-point motion and the entropy of vibrations are left out.", "The remaining notes are on the crystal's structure and ground state.", "The crystal lies 52 meV per atom above another structure of this formula, one from the Materials Project in space group Fm-3m."]}, "run_times": {"this_property": ["Choice of a supercell: 2 s on 16 vCPUs (Intel Xeon).", "r²SCAN single point, 4 runs: from 9 s (6 atoms, 12×12×12 k-mesh) to 4.7 min (48 atoms, 3×3×3 k-mesh, spin-polarised) on 4 vCPUs, summing to 5.3 min.", "r²SCAN single point, 21 runs: from 24 s (48 atoms, 3×3×3 k-mesh, spin-polarised) to 7.8 min (48 atoms, 6×6×6 k-mesh) on 16 vCPUs, summing to 31 min.", "r²SCAN relaxation in a fixed cell, 23 runs (3×3×3 k-mesh): from 16 s (47 atoms, 5 steps) to 2.9 min (48 atoms, 18 steps) on 16 vCPUs, summing to 17 min.", "Together these used 13 vCPU-hours.", "Its runs, timed or not, include those on the perfect crystal, but not any shared ones behind its elements' energies and its competing phases."]}}